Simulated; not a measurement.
{"molecule": "AlCl(SH)", "what": "The cross section and rate for the ionisation of chloro(sulfanyl)aluminium by electrons, with its polarisability, in the gas", "formula": "HAlClS", "ligands": {"SH": "sulfanyl"}, "about": "Each species is calculated as one molecule in vacuum, in its lowest form found. Molecules are chosen to fill series, and some have never been made.", "series": ["The ions of MCl(SH), in the gas", "The ions of Al(SH)X, in the gas", "The ions of AlClX, in the gas", "The ions of AlClₙ(SH), in the gas", "The ions of AlCl₂₋ₙ(SH)ₙ, in the gas"], "method": {"structure": "The lowest form found of the neutral, a doublet, from starts that the learned potential OrbMol-v2 proposed. It was relaxed in ωB97X-D3(BJ), in PySCF.", "cross_section": "The binary-encounter-Bethe (BEB) model of Kim and Rudd (Phys. Rev. A 50, 3954), a formula with no fitted constant, on the binding and kinetic energies of Hartree–Fock orbitals from PySCF 2.15.1. Those are in def2-TZVP. The level with the largest share (95%) of the orbital that ωB97X-D3(BJ)'s ion lacks is moved to ωB97M-V's vertical ionisation energy, as is any that lies above that, and the others keep Hartree–Fock's energies, which are often too deep. The rates depend strongly on those levels, so they're rougher than the peak. It's the total over all the ions that a collision gives, but leaves out excitation followed by autoionisation. Orbitals of like energies are listed together. Atoms beyond Ne have that basis uncontracted, and SBKJC core potentials, after Huo and Kim (Chem. Phys. Lett. 319, 576). Ionisation from those cores is left out.", "on_G₀W₀'s_levels": "The same sum, on ωB97X-D3(BJ)'s orbitals in that basis, with their binding energies from PySCF's G₀W₀ (density-fitted, by analytic continuation), and with no level moved. Each estimates a band of the photoelectron spectrum, without spin–orbit coupling, though beyond about 20 eV a real band often breaks up into satellites. Levels that DFT puts deeper than 40 eV only keep DFT's energies, and are marked so. A level's make-up is Löwdin's, in the free atoms' orbitals. Each spin has levels of its own, which only roughly stand for the ion's multiplets.", "dipole_and_polarisability": "ωB97M-V without its VV10 term, in PySCF, with all electrons in x2c-TZVPPall and diffuse functions. The polarisability is the electronic part alone, from the dipole in small static fields."}, "checks_against_measurements": ["On 13 measured peak cross sections of main-group molecules (etchants, CO2 and halides of Si, Ga, Ge and Sn), BEB on Hartree–Fock's levels is off by a mean of 1.54 Å² (20.6%), and it misses the limits that were set beforehand (20% in values, 50% in their differences, and 85% of those with the right sign). Its mean signed error is -9.8%, and its largest is 3.71 Å². Its differences between related molecules are 38% off, and 10 of the 11 that are clearly not zero have the right sign. On those 13, BEB on G₀W₀'s levels is off by 22.7%, and misses the limits too. On 7 more (alcohols, oxides of nitrogen and C2H2), which are too few to judge, the two are off by 12.5% and 20.6%, or 16.1% and 19.5% with a rough value for SiMe4.", "The rates, and the cross sections away from the peak, aren't checked.", "On 240 measured photoelectron bands up to 20 eV, of 50 small closed-shell molecules with no metal (matched in order), G₀W₀ is off by a mean of 0.24 eV (1.6%) and at most 1.0 eV, which passes the limit of 3% that was set beforehand. On 58 measured first bands of closed shells, many with heavy atoms, G₀W₀ is off by a mean of 0.15 eV (1.3%) and at most 0.5 eV, which passes the limit of 3% that was set beforehand. Radicals' aren't checked.", "On 16 measured polarisabilities (of hydrides, halides, three metallocenes and OsO4), ωB97M-V is off by a mean of 0.31 Å³ (3.6%), which passes the limit of 6% that was set beforehand, as do its trends. It had no case like this one, so this counts as unchecked."], "vertical_ionisation_energy_eV": {"ωB97M-V": 8.25, "PBE0-D3(BJ)": 8.43, "r²SCAN-D4": 8.44, "B2GP-PLYP-D3(BJ)": 8.33, "CCSD(T)": 8.34}, "Hartree–Fock_orbitals_[binding_eV,kinetic_eV,electrons]": [[9.0, 13.1, 1, "moved to the ionisation energy"], [10.7, 17.1, 2], [12.1, 18.3, 1], [12.8, 21.3, 4], [13.0, 19.2, 1], [14.4, 20.0, 1], [14.8, 18.7, 1], [15.6, 17.4, 1], [16.0, 16.8, 1], [26.2, 11.5, 2], [29.4, 14.1, 2]], "BEB_cross_section_Å²": {"10 eV": 0.299, "12 eV": 0.816, "15 eV": 2.29, "20 eV": 4.99, "30 eV": 8.09, "50 eV": 10.1, "70 eV": 10.2, "100 eV": 9.46, "200 eV": 7.01, "500 eV": 3.9, "1000 eV": 2.31}, "its_peak": {"eV": 60, "Å²": 10.3}, "BEB_rate_coefficient_for_Maxwellian_electrons_m³_per_s": {"kT = 2 eV": {"value": 4.8e-16, "with_the_methods'_highest_and_lowest_ionisation_energies": [4.4e-16, 4.8e-16]}, "kT = 3 eV": {"value": 3.2e-15, "with_the_methods'_highest_and_lowest_ionisation_energies": [3.1e-15, 3.2e-15]}, "kT = 5 eV": {"value": 1.8e-14, "with_the_methods'_highest_and_lowest_ionisation_energies": [1.8e-14, 1.8e-14]}, "kT = 10 eV": {"value": 8.4e-14, "with_the_methods'_highest_and_lowest_ionisation_energies": [8.3e-14, 8.4e-14]}}, "on_G₀W₀'s_levels": {"G₀W₀_levels_[binding_eV,kinetic_eV,electrons,make-up]": [[8.7, 13.5, 1, "38% Al 3s, 29% Al 3p"], [10.4, 17.4, 2, "90% S 3p"], [11.8, 19.8, 1, "45% S 3p, 43% Cl 3p"], [12.2, 21.3, 4, "82% Cl 3p"], [12.4, 18.9, 1, "53% S 3p, 32% Cl 3p"], [13.8, 19.6, 1, "44% Cl 3p, 28% S 3p"], [14.1, 18.5, 1, "36% S 3p, 29% Cl 3p"], [14.9, 17.1, 1, "37% S 3p, 25% Cl 3p"], [15.1, 16.6, 1, "31% Cl 3p, 31% S 3p"], [22.6, 11.7, 2, "68% S 3s"], [25.0, 14.2, 2, "85% Cl 3s"]], "BEB_cross_section_Å²": {"10 eV": 0.2, "12 eV": 0.759, "15 eV": 2.51, "20 eV": 5.4, "30 eV": 8.78, "50 eV": 10.9, "70 eV": 10.9, "100 eV": 10.1, "200 eV": 7.44, "500 eV": 4.12, "1000 eV": 2.44}, "its_peak": {"eV": 59, "Å²": 11.0}, "BEB_rate_coefficient_for_Maxwellian_electrons_m³_per_s": {"kT = 2 eV": 4.5e-16, "kT = 3 eV": 3.3e-15, "kT = 5 eV": 2e-14, "kT = 10 eV": 9.1e-14}, "agreement": "Its first level, at 8.66 eV, is 5% above ωB97M-V's vertical ionisation energy. Its peak is 7% above that on Hartree–Fock's levels, and its rate at kT = 3 eV is 3% above theirs."}, "in_ωB97M-V": {"dipole_moment_D": 2.22, "mean_polarisability_Å³": 10.5}, "atoms_in_ωB97X-D3(BJ)_Å": "Al 0.000 0.000 0.000; Cl -0.222 -1.626 -1.316; S -1.807 1.184 0.316; H -1.205 2.030 1.164", "run_times": ["ωB97X-D3(BJ) relaxations of a neutral species, with its vibrations, and its single points in four functionals and with spin–orbit coupling, and its ions at that structure, its Hartree–Fock orbitals and its dipole in small fields, in PySCF (4 atoms): 127 s on 4 vCPUs (AMD EPYC).", "ωB97X-D3(BJ) single points of a neutral and its cation, with the neutral's Hartree–Fock orbitals and G0W0 levels, in PySCF (4 atoms): 23 s on 4 vCPUs (Intel Xeon)."]}